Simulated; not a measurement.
{"formula": "BaSrHgSb2", "space_group": "Cmc2_1", "property": "band gap under pressure", "method": {"name": "r²SCAN+rVV10, from cells of slightly less and more volume with the shape and atoms relaxed, at 0 K", "program": "dft", "known_error": "In our tests of r²SCAN on nine mostly stiff crystals without moments, the gap's dE/d ln V was on average 1.0 eV from the measured one and its dE/dP 7 meV per GPa, though a soft crystal's error per GPa can be many times that."}, "notes": ["The remaining notes are on the crystal's structure and ground state.", "The ground state's two gaps alone don't show whether spin–orbit coupling has inverted the bands.", "With spin–orbit coupling a gap in r²SCAN+rVV10 is usually too narrow, unless the bands are inverted, so it needn't be nearer the real one than the gap without."], "caution": "Some of these results are doubtful; see the notes after them.", "structure": {"cell": {"a": 4.825, "b": 18.552, "c": 7.754}, "sites": [["Ba", "4a", 0, 0.2022, 0], ["Sr", "4a", 0, 0.0205, 0.3135], ["Hg", "4a", 0, 0.4066, 0.1539], ["Sb", "4a", 0, 0.1668, 0.5479], ["Sb", "4a", 0, 0.436, 0.5331]], "relaxed_in": "r²SCAN+rVV10", "starting_structure": "a calculated one, made by putting other elements into a structure from the Materials Project or the Crystallography Open Database and relaxing it with the learned potential PET-OMat"}, "values": {"gap_slope_with_pressure_meV_per_GPa": 14.2, "gap_slope_with_log_volume_eV": -0.47, "least_direct_gap_slope_with_log_volume_eV": -0.47, "hydrostatic_bulk_modulus_GPa": 32.7}, "ground_state": {"method": "r²SCAN+rVV10", "program": "dft", "energy_above_hull_meV_per_atom": 0, "band_gap_eV": 0.36, "band_gap_with_spin_orbit_eV": 0.23, "magnetic_order": "none"}, "notes_on_the_results": {"notes": ["With 1% less and more volume (steps of 0.01 in ln V), and the shape and atoms relaxed, the pressure changes by +0.33 and −0.32 GPa, which is a bulk modulus of 32.7 GPa. Each 1% of volume changes a by 0.13%, b by 0.24% and c by 0.63%.", "The r²SCAN+rVV10 gap changes by +4 meV when squeezed and by −5 meV when stretched, so dE/d ln V is −0.47 eV and dE/dP is 14.2 meV per GPa.", "The gap stays direct, so the least direct gap has nearly the same slope.", "A slope of under 1 eV in the volume is within the method's error, so even its sign is unsure.", "Spin–orbit coupling may invert the bands, and these values, which leave it out, could then be far off.", "The remaining notes are on the crystal's structure and ground state.", "In r²SCAN+rVV10, a gap as narrow as this crystal's is often half the real one, or less."]}, "run_times": {"this_property": ["r²SCAN+rVV10 relaxation in a fixed cell, 8 runs (10 atoms, 144 k-points): from 19 s (1 step) to 55 s (4 steps) on 16 vCPUs (Intel Xeon), summing to 4.2 min.", "r²SCAN+rVV10 single point with band energies, 3 runs (10 atoms, 80 k-points, bands at 17 k-points): 25 to 30 s each on 4 vCPUs (Intel Xeon), summing to 81 s.", "Together these used 72 vCPU-minutes."]}}